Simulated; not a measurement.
{"formula": "TiRuIrGa", "space_group": "F-43m", "property": "infrared spectrum", "method": {"name": "r²SCAN, from the harmonic vibrations at Γ and the Born charges", "program": "dft", "known_error": "In our tests of r²SCAN on 200 measured infrared and Raman lines of 41 crystals, half of the frequencies were within 1.6% and nine in ten within 7%, soft ones worst, but no intensity was compared with a measurement."}, "notes": ["By symmetry, the optical modes are 3T2, seen in both Raman and infrared spectra.", "The lines are at their harmonic, transverse frequencies. Stability away from Γ wasn't calculated. Intensities are areas, averaged over directions and for a mole of the formula as it's written. A relative one has the largest as 100. Only the main shares of the kinetic energy are given.", "The remaining notes are on the crystal's structure and ground state.", "The ground state's two gaps alone don't show whether spin–orbit coupling has inverted the bands.", "In an intermetallic compound, boride, carbide or silicide of a transition metal, the gap in r²SCAN can be too wide as well as too narrow."], "caution": "Some of these results are doubtful; see the notes after them.", "values": {"infrared_active_lines": 3, "strongest_line_cm-1": null}, "structure": {"cell": {"a": 6.073}, "sites": [["Ti", "4a", 0, 0, 0], ["Ru", "4c", 0.25, 0.25, 0.25], ["Ir", "4d", 0.75, 0.75, 0.75], ["Ga", "4b", 0.5, 0.5, 0.5]], "relaxed_in": "r²SCAN", "starting_structure": "a calculated one from the Open Quantum Materials Database"}, "ground_state": {"method": "r²SCAN", "program": "dft", "energy_above_hull_meV_per_atom": 0, "magnetic_order": "none"}, "notes_on_the_results": {"notes": ["In r²SCAN the gap is only 0.06 eV, under our limit of 0.1 eV, below which the response to a field may not be converged. So the spectrum's numbers are only as calculated, and none but the number of lines counts as a value.", "The Born charges, as means over directions and each element's atoms, are 5.93 for Ti, −4.63 for Ru, −4.54 for Ir and 3.24 for Ga. A flat surface's strongest phonon polariton, at which the permittivity is −1, lies at 293 cm⁻¹.", "The highest longitudinal wave lies at 294 cm⁻¹.", "Spin–orbit coupling may invert the bands, and these values, which leave it out, could then be far off."]}, "run_times": {"this_property": ["r²SCAN DFPT Γ-point phonons, permittivity and Born charges with their ground state (4 atoms, 9×9×9 k-mesh, 22×22×22 k-mesh for the density and further k-points of its own for the field's response): 2.2 min on 4 vCPUs (AMD EPYC)."]}}